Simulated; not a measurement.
{"formula": "V6Ni7", "space_group": "R-3m", "property": "orbital make-up of the electronic states", "method": {"name": "r²SCAN, with Löwdin's projections of the states", "program": "our DFT code", "known_error": "In our tests on 61 crystals, our DFT code and VASP agreed within 0.05 eV on a centre and 1 point on a share nine times in ten, but another choice of orbitals often changes a share by 10 to 60% of itself, and typically moves a centre by 0.1 eV, or by 0.3 for an early metal's d and 0.7 for a metal's p."}, "notes": ["Our DFT code projects the states on free atoms' orbitals, made orthogonal by Löwdin's method, and our own script averages over energy, so counts and shares are approximate.", "A shell's centre is the mean energy of the middle 80% of its filled states, over all its element's atoms, and its marks are the means around their 10% and 90% points. Its count includes its share of the bonds, so a formally empty shell has one too.", "Energies are from the Fermi level, and states are counted down to −12 eV, or −17 for V 3d. A shell may have gaps between its marks, so its centre is a mean and needn't be a level. Weight in a distant band can pull a mark far out, and the centre too.", "Densities of states are of both spins, and are converged to about 5%, except beside narrow peaks and in dips. Those at the Fermi level are averaged over about 0.1 eV, so beside a steep edge they take in its tail.", "The rest of the states lies in shells that aren't named, such as most elements' outer s, or in no orbital, as between the atoms. Most metals' empty p shells aren't projected on, so their neighbours' counts and shares take in part of that weight.", "The remaining notes are on the crystal's structure and ground state.", "r²SCAN can give a metal moments that are too large, or that the real one lacks, and can choose the wrong order.", "r²SCAN's large moments on V made several metals' volumes over 5% too large in our tests."], "values": {"filled_shells": {"V 3d": {"electrons_per_atom": 3.9, "centre_eV": -1.91, "lower_mark_eV": -4.2, "upper_mark_eV": -0.4}, "Ni 3d": {"electrons_per_atom": 8.8, "centre_eV": -2.6, "lower_mark_eV": -4.3, "upper_mark_eV": -0.9}}, "states_at_the_fermi_level_per_eV_per_atom": 0.96, "mean_states_per_eV_per_atom_in_ranges_from_the_fermi_level": {"−1.5 to 0 eV": 1.34, "−0.3 to 0 eV": 0.96, "0 to 0.3 eV": 0.96, "0 to 1.5 eV": 1.16}, "shares_at_the_fermi_level_percent": {"V 3d": 57, "Ni 3d": 32, "the rest": 11}, "states_at_the_fermi_level_per_eV_per_atom_of_its_element": {"V 3d": 1.19, "Ni 3d": 0.58}}, "structure": {"cell": {"a": 4.643, "c": 24.656}, "sites": [["V", "6c", 0, 0, 0.1658], ["V", "6c", 0, 0, 0.3502], ["V", "6c", 0, 0, 0.4549], ["Ni", "3a", 0, 0, 0], ["Ni", "18h", 0.1661, 0.8339, 0.7455]], "relaxed_in": "r²SCAN", "starting_structure": "a calculated one from the Open Quantum Materials Database"}, "ground_state": {"method": "r²SCAN", "program": "our DFT code", "energy_above_hull_meV_per_atom": 45, "magnetic_order": "ferrimagnetic"}, "notes_on_the_results": {"notes": ["Within 1.5 eV of the Fermi level the density of states, per eV and atom and averaged over about 0.1 eV, is highest (1.87) at −1.40 eV. Within 1.5 eV of the Fermi level it is lowest (0.90) at +0.15 eV."]}, "run_times": {"this_property": ["Our DFT code, r²SCAN single point with density of states (13 atoms, 9×9×9 k-mesh, 17×17×17 k-mesh for the density of states, spin-polarised): 61 s on 16 vCPUs (AMD EPYC)."]}}